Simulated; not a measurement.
{"formula": "Bi2(SeO3)2(SeO4)", "space_group": "C2/c", "property": "core-level binding energy in X-ray photoemission", "of": {"line": "O 1s"}, "method": {"name": "HSE06 without the valence electrons' spin–orbit coupling, with a core electron taken out of one atom in a supercell of 60 atoms, and the valence electrons relaxed (ΔSCF)", "program": "dft", "known_error": "In our tests without moments, this calculation in HSE06 missed 25 measured lines of B to Ti by 0.45 eV on average, mostly on the low side."}, "notes": ["The hole leaves the supercell charged. The DFT code adds 0.52 eV for its periodic images, with the electrons' permittivity of 3.7 to 4.4 that it gives in r²SCAN.", "Counted from the valence band's top, an energy tells as much of that top as of the atom's charge, and a spectrum that is counted from the Fermi level would lie higher.", "The sites of O are numbered as the structure lists them, and a value without a site is the mean over its atoms.", "The energies are the calculation's own, with no measured line to set their scale. In the supercell, the DFT code's search for a lower state of the electrons was off. Satellites, vibrations and surfaces are left out.", "The remaining notes are on the crystal's structure and ground state.", "With spin–orbit coupling a gap in r²SCAN is usually too narrow, so it needn't be nearer the real one than the gap without."], "caution": "The crystal's structure or ground state is in some doubt; see the notes after the results.", "values": {"binding_energy_from_the_valence_band_top_eV": 527.59, "binding_energy_from_the_valence_band_top_by_site_eV": {"O1": 527.88, "O2": 527.93, "O3": 527.4, "O4": 527.35, "O5": 527.41}, "counted_from": "the valence band's top"}, "structure": {"cell": {"a": 15.994, "b": 7.568, "c": 8.089, "beta": 112.99}, "sites": [["Bi", "8f", 0.18, 0.1536, 0.1505], ["Se", "4e", 0, 0.8911, 0.25], ["Se", "8f", 0.1261, 0.4271, 0.4675], ["O", "8f", 0.0196, 0.2282, 0.9318], ["O", "8f", 0.0927, 0.0121, 0.305], ["O", "8f", 0.1294, 0.3747, 0.2654], ["O", "8f", 0.1914, 0.2711, 0.6112], ["O", "8f", 0.2053, 0.3995, 0.0185]], "relaxed_in": "r²SCAN", "starting_structure": "a measured one from the Crystallography Open Database"}, "ground_state": {"method": "r²SCAN", "program": "dft", "energy_above_hull_meV_per_atom": 0, "magnetic_order": "none"}, "notes_on_the_results": {"notes": ["The same calculation in plain r²SCAN gives a mean of 528.90 eV. Part of that difference is the core's own, and alike in all of the element's crystals.", "The remaining notes are on the crystal's structure and ground state.", "The ground state's band edges weren't searched for again with spin–orbit coupling, so its gap with that may be too wide.", "Without spin–orbit coupling, a wide gap in r²SCAN of an oxide of Bi is typically within about 10% of the measured edge of absorption."]}, "run_times": {"this_property": ["HSE06 single point (30 atoms, 12 k-points): 23 s on 16 vCPUs (AMD EPYC).", "r²SCAN DFPT permittivity and Born charges with their ground state (30 atoms, 3×3×3 k-mesh, 3×3×3 k-mesh for the density and further k-points of its own for the field's response): 16 s on 16 vCPUs (AMD EPYC).", "pydefect, image-charge correction: 1 s on 4 vCPUs (AMD EPYC).", "HSE06 ΔSCF core-level binding energy from a ground state and a spin-polarised core-hole run, 5 runs (60 atoms, 6 k-points): 9.6 to 23 min each on 32 vCPUs, summing to 66 min.", "r²SCAN single point (30 atoms, 12 k-points): 9 s on 4 vCPUs (AMD EPYC).", "r²SCAN ΔSCF core-level binding energy from a ground state and a spin-polarised core-hole run, 5 runs (60 atoms, 6 k-points): 46 to 53 s each on 16 vCPUs (AMD EPYC), summing to 4.0 min.", "Together these used 37 vCPU-hours."]}}